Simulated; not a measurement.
{"formula": "K2CdGe2O6", "space_group": "C222_1", "property": "orbital make-up of the electronic states", "method": {"name": "r²SCAN, with Löwdin's projections of the states", "program": "our DFT code", "known_error": "In our tests on 61 crystals, our DFT code and VASP agreed within 0.05 eV on a centre and 1 point on a share nine times in ten, but another choice of orbitals often changes a share by 10 to 60% of itself, and typically moves a centre by 0.1 eV, or by 0.3 for an early metal's d and 0.7 for a metal's p."}, "notes": ["Our DFT code projects the states on free atoms' orbitals, made orthogonal by Löwdin's method, and our own script averages over energy, so counts and shares are approximate.", "A shell's centre is the mean energy of the middle 80% of its filled states, over all its element's atoms, and its marks are the means around their 10% and 90% points. Its count includes its share of the bonds, so a formally empty shell has one too.", "What a shell has below the lowest energy that is counted, as in the 2s bands of N, O and F, is left out, so its count can be short.", "In our tests against measurement (in arXiv:1505.05245 and arXiv:2007.11150), r²SCAN put the d states of Zn and Cd 1.6 to 3.2 eV too high.", "Energies are from the valence-band top, and states are counted down to −12 eV, or −17 for K 3p, Cd 4d and Ge 4s. A shell may have gaps between its marks, so its centre is a mean and needn't be a level. Weight in a distant band can pull a mark far out, and the centre too.", "The shares of the highest filled and the lowest empty state are means over any states that are degenerate with them. Those within 0.3 eV can differ, since a flatter band nearby can outweigh that state.", "The remaining notes are on the crystal's structure and ground state.", "The gap in r²SCAN is typically 20 to 30% too narrow, by our tests."], "caution": "Some of these results are doubtful; see the notes after them.", "values": {"filled_shells": {"K 3p": {"electrons_per_atom": 6.0, "centre_eV": -11.52, "lower_mark_eV": -11.6, "upper_mark_eV": -11.4}, "Cd 4d": {"electrons_per_atom": 9.9, "centre_eV": -6.02, "lower_mark_eV": -6.5, "upper_mark_eV": -4.0}, "Ge 4s": {"electrons_per_atom": 0.5, "centre_eV": -6.78, "lower_mark_eV": -7.9, "upper_mark_eV": -4.5}, "Ge 4p": {"electrons_per_atom": 1.0, "centre_eV": -3.66, "lower_mark_eV": -6.1, "upper_mark_eV": -1.8}, "O 2p": {"electrons_per_atom": 5.1, "centre_eV": -1.91, "lower_mark_eV": -5.4, "upper_mark_eV": -0.4}}, "shares_within_0.3_eV_of_the_valence_band_top_percent": {"O 2p": 92, "Cd 4d": 6, "Ge 4p": 1, "the rest": 2}, "shares_within_0.3_eV_of_the_conduction_band_bottom_percent": {"O 2p": 12, "Ge 4s": 8, "the rest": 79}, "shares_of_the_highest_filled_state_percent": {"O 2p": 92, "Cd 4d": 6, "Ge 4p": 1, "the rest": 2}, "shares_of_the_lowest_empty_state_percent": {"O 2p": 10, "Ge 4s": 8, "the rest": 82}}, "structure": {"cell": {"a": 6.478, "b": 10.365, "c": 10.936}, "sites": [["K", "8c", 0.0993, 0.166, 0.0833], ["Cd", "4b", 0, 0.7874, 0.25], ["Ge", "8c", 0.1525, 0.4951, 0.137], ["O", "4a", 0.4955, 0, 0], ["O", "4b", 0, 0.4147, 0.25], ["O", "8c", 0.1423, 0.1068, 0.6038], ["O", "8c", 0.2263, 0.3537, 0.8136]], "relaxed_in": "r²SCAN", "starting_structure": "a guess, made by putting other elements into another crystal's structure, and relaxing or resizing it with learned potentials"}, "ground_state": {"method": "r²SCAN", "program": "our DFT code", "energy_above_hull_meV_per_atom": 2, "magnetic_order": "none"}, "notes_on_the_results": {"notes": ["The highest energy at which K 3p holds most of the states is −11.41 eV, and the next band begins 3.40 eV above that.", "The rest of the states lies in shells that aren't named, such as most elements' outer s, or in no orbital, as between the atoms. At the conduction-band bottom it is so large that the named shells are a poor description. Most metals' empty p shells aren't projected on, so their neighbours' counts and shares take in part of that weight."]}, "run_times": {"this_property": ["Our DFT code, r²SCAN single point with density of states (22 atoms, 75 k-points, 500-point k-mesh for the density of states): 40 s on 16 vCPUs (AMD EPYC)."]}}